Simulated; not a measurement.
{"formula": "Pu(SO4)(TeO3)", "space_group": "P2_1/c", "property": "electric field gradients and quadrupole couplings", "method": {"name": "r²SCAN+rVV10", "program": "dft", "known_error": "In our tests on 74 crystals, none a known magnet or with a U, 83 quadrupole couplings lay typically 10% from the measured ones, but small ones can be far off, and in four salts with nearly degenerate d orbitals Fe's Mössbauer splittings were mostly 1.6 to 3 times too large."}, "notes": ["The gradients are for atoms at rest. Vzz is the tensor's principal value of largest size. A coupling is the size of eQVzz/h, for the isotope's tabulated quadrupole moment Q (Stone, IAEA, INDC(NDS)-0833, 2021). A site's number counts its element's sites in the structure's order.", "Spin–orbit coupling is left out, which can move the gradients at and beside Pu and Te. In our tests it moved some heavy elements' by next to nothing, and Bi's in Bi₂Se₃ by over half.", "The gradients are those of the magnetic state, whose order, uneven filling of the orbitals or slight distortion can give a site a gradient or an asymmetry that the structure's symmetry forbids. Where it makes a site's atoms differ, the largest is given. An NQR line leaves out the hyperfine field of that order, which would split it.", "The remaining notes are on the crystal's structure and ground state.", "A partly filled 5f shell has several states in r²SCAN, and a calculation can end in one that is up to 0.1 eV per atom above the lowest, with another gap and another ranking of the magnetic orders.", "r²SCAN puts the filled 5f levels of plutonium too high and the empty ones too low, so the real gap may be much wider than r²SCAN's, as it was by 1.5 to 2 eV in our tests of three dioxides.", "r²SCAN+rVV10 can choose the wrong magnetic order, or give one to a crystal that really has none."], "caution": "Some of these results are doubtful; see the notes after them.", "values": {"sites": {"Pu": {"Vzz_1e21_V_per_m2": null}, "Te": {"Vzz_1e21_V_per_m2": -52.3, "asymmetry": 0.21}, "S": {"Vzz_1e21_V_per_m2": 2.56, "asymmetry": 0.85, "isotope": "33S", "quadrupole_coupling_size_MHz": 4.3, "highest_NQR_line_MHz": 2.39}, "O1": {"Vzz_1e21_V_per_m2": 9.66, "asymmetry": 0.53, "Vzz_axis": "towards a neighbouring Te", "isotope": "17O", "quadrupole_coupling_size_MHz": 5.98, "highest_NQR_line_MHz": 1.71}, "O2": {"Vzz_1e21_V_per_m2": 10.1, "asymmetry": 0.29, "Vzz_axis": "towards a neighbouring Te", "isotope": "17O", "quadrupole_coupling_size_MHz": 6.22, "highest_NQR_line_MHz": 1.84}, "O3": {"Vzz_1e21_V_per_m2": 9.95, "asymmetry": 0.41, "Vzz_axis": "towards a neighbouring Te", "isotope": "17O", "quadrupole_coupling_size_MHz": 6.16, "highest_NQR_line_MHz": 1.79}, "O4": {"Vzz_1e21_V_per_m2": 13.1, "asymmetry": 0.4, "Vzz_axis": "towards a neighbouring S", "isotope": "17O", "quadrupole_coupling_size_MHz": 8.1, "highest_NQR_line_MHz": 2.36}, "O5": {"Vzz_1e21_V_per_m2": 13.5, "asymmetry": 0.2, "Vzz_axis": "towards a neighbouring S", "isotope": "17O", "quadrupole_coupling_size_MHz": 8.36, "highest_NQR_line_MHz": 2.49}, "O6": {"Vzz_1e21_V_per_m2": 12.6, "asymmetry": 0.14, "Vzz_axis": "towards a neighbouring S", "isotope": "17O", "quadrupole_coupling_size_MHz": 7.83, "highest_NQR_line_MHz": 2.34}, "O7": {"Vzz_1e21_V_per_m2": 12.4, "asymmetry": 0.07, "Vzz_axis": "towards a neighbouring S", "isotope": "17O", "quadrupole_coupling_size_MHz": 7.69, "highest_NQR_line_MHz": 2.31}}}, "structure": {"cell": {"a": 7.384, "b": 13.495, "c": 5.531, "beta": 109.37}, "sites": [["Pu", "4e", 0.0821, 0.1323, 0.4119], ["Te", "4e", 0.2459, 0.6269, 0.7749], ["S", "4e", 0.3785, 0.137, 0.0992], ["O", "4e", 0.0748, 0.7221, 0.8323], ["O", "4e", 0.0835, 0.5844, 0.4568], ["O", "4e", 0.1375, 0.5419, 0.9634], ["O", "4e", 0.249, 0.2182, 0.1348], ["O", "4e", 0.3059, 0.0965, 0.8385], ["O", "4e", 0.3624, 0.0621, 0.2904], ["O", "4e", 0.4255, 0.6731, 0.3374]], "relaxed_in": "r²SCAN+rVV10", "starting_structure": "a measured one from the Crystallography Open Database"}, "ground_state": {"method": "r²SCAN+rVV10", "program": "dft", "energy_above_hull_meV_per_atom": 0, "magnetic_order": "ferromagnetic", "kind_of_order_is_decided_in_this_method": false}, "notes_on_the_results": {"notes": ["In 10²¹ V/m², Vzz comes out as +35.9 (asymmetry 0.49) at Pu. That isn't given as a value, since the f shell may be partly filled, and this calculation can't be relied on for which of its orbitals are filled.", "By Löwdin's projections, O4's p orbital along the axis of Vzz holds 1.43 electrons, and the two across it 1.76 each on average; O5's p orbital along the axis of Vzz holds 1.43 electrons, and the two across it 1.76 each on average; O6's p orbital along the axis of Vzz holds 1.44 electrons, and the two across it 1.77 each on average. These counts move charge from anions to cations, so they compare only between sites with like neighbours, and to about 0.03 electron. In our tests such counts followed large changes of a gradient, but not always those of about 10%.", "Where the asymmetry is near 1, Vzz's sign and axis say little.", "The remaining notes are on the crystal's structure and ground state.", "The ground state's moments on plutonium are the spins alone, without the orbital moments that spin–orbit coupling brings. The real moments on plutonium, and their order, may be quite different, or they may vanish.", "The magnetic order is undecided, since the lowest states are too close to rank with confidence.", "The gap depends on the order: in r²SCAN+rVV10 and on the same k-points, another state, with opposed spins and no net moment, has a gap that is 0.08 eV wider."]}, "run_times": {"this_property": ["r²SCAN+rVV10 single point with electric field gradients (40 atoms, 90 k-points, spin-polarised): 2.9 min on 16 vCPUs (AMD EPYC).", "r²SCAN+rVV10 single point (40 atoms, 90 k-points, spin-polarised): 3.0 min on 16 vCPUs (AMD EPYC).", "Together these used 94 vCPU-minutes."]}}